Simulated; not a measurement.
{"formula": "BaRu2Ge2", "space_group": "I4/mmm", "property": "Mössbauer parameters", "of": {"nucleus": "99Ru"}, "method": {"name": "r²SCAN", "program": "dft", "known_error": "In our tests its isomer shifts missed 11 measured ones by 0.06 mm/s on average, of a range of 1.9."}, "notes": ["The parameters are for atoms at rest. Velocities are for the γ ray of 89.4 keV. The coupling is eQVzz, for the excited level's tabulated quadrupole moment Q of +231 mb (Stone, IAEA, INDC(NDS)-0833, 2021).", "The isomer shift is against Ru metal, from the density at the nucleus by a straight line that is fitted to the measured shifts of 11 sites. Four of those are complex ions, which we calculated in salts of our own choice. We haven't compared this nucleus's calculated couplings with measured ones."], "caution": "The crystal's structure or ground state is in some doubt; see the notes after the results.", "values": {"sites": {"Ru": {"isomer_shift_mm_per_s": -0.51, "quadrupole_coupling_mm_per_s": 0.55, "Vzz_1e21_V_per_m2": 7.07, "asymmetry": 0, "Vzz_axis": "along c"}}}, "structure": {"cell": {"a": 4.374, "c": 11.131}, "sites": [["Ba", "2a", 0, 0, 0], ["Ru", "4d", 0, 0.5, 0.25], ["Ge", "4e", 0, 0, 0.3436]], "relaxed_in": "r²SCAN", "starting_structure": "a calculated one from the Alexandria database"}, "ground_state": {"method": "r²SCAN", "program": "dft", "energy_above_hull_meV_per_atom": 26, "magnetic_order": "none"}, "notes_on_the_results": {"notes": ["By Löwdin's projections, Ru's d orbitals hold 7.52 electrons, and dxy + dx²−y² − (dxz + dyz)/2 − dz² is −0.24, with z along the axis of Vzz. These counts move charge from anions to cations, so they compare only between sites with like neighbours, and to about 0.03 electron. A positive imbalance makes Vzz more positive, but uneven p orbitals, which aren't counted, often outweigh it.", "The remaining notes are on the crystal's structure and ground state.", "The crystal lies 26 meV per atom above another structure of this formula, one from the Materials Project in space group Fddd."]}, "run_times": {"this_property": ["r²SCAN single point with electric field gradients, 2 runs (5 atoms): 16 s (1,728 k-points) and 30 s (4,000 k-points) on 4 vCPUs (AMD EPYC).", "r²SCAN single point (5 atoms, 864 k-points): 12 s on 4 vCPUs (AMD EPYC).", "Together these used 3.9 vCPU-minutes."]}}